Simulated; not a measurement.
{"formula": "GaCr4S8", "space_group": "F-43m", "property": "magnetocrystalline anisotropy and orbital moments", "method": {"name": "r²SCAN with spin–orbit coupling, by second variation with a local stand-in for r²SCAN's exchange–correlation kernel in the spins' response", "program": "dft", "known_error": "We haven't tested its orbital moments against measurements."}, "notes": ["Orbital moments are means over a site's atoms, within atomic spheres, in second variation, and positive where parallel to the atom's spin.", "The finest k-mesh has 216 points, with 137 empty bands and a smearing of 0.1 eV.", "An element's sites are numbered as they come in the structure.", "The remaining notes are on the crystal's structure and ground state.", "Without a U, r²SCAN can turn an insulating sulfide or selenide with moments into a metal, as r²SCAN did GaV₄S₈ in our tests, though most such metals had no gap in HSE06 either.", "r²SCAN can give a metal moments that are too large, or that the real one lacks, and can choose the wrong order."], "values": {"anisotropy_constant_MJ_per_m3": null, "spin_magnetisation_T": 0.53, "orbital_moments_μB": {"spins along a": {"Cr": -0.025, "S2": 0.004}}}, "structure": {"cell": {"a": 9.879}, "sites": [["Ga", "4a", 0, 0, 0], ["Cr", "16e", 0.3825, 0.3825, 0.3825], ["S", "16e", 0.134, 0.134, 0.134], ["S", "16e", 0.6189, 0.6189, 0.6189]], "relaxed_in": "r²SCAN", "starting_structure": "a calculated one from the Materials Project"}, "ground_state": {"method": "r²SCAN", "program": "dft", "energy_above_hull_meV_per_atom": 13, "magnetic_order": "ferromagnetic"}, "notes_on_the_results": {"notes": ["Spin–orbit coupling is added to the collinear state by second variation. In r²SCAN the spin moments within atomic spheres are Ga 0.03, Cr 2.64, S1 −0.07, S2 −0.13 μB.", "The crystal and its order are cubic, so to second order in the coupling no direction is favoured. The fourth-order constant that is left isn't calculated. In a metal it is usually some hundredths of a MJ/m³, but can be much more where an atom has a large orbital moment.", "The remaining notes are on the crystal's structure and ground state.", "The ground state's Fermi level lies less than 0.1 eV below a gap of about 0.5 eV, with 1 hole between them for every 13 atoms."]}, "run_times": {"this_property": ["r²SCAN single point with force-theorem magnetic anisotropy (13 atoms, 6×6×6 k-mesh, spin-polarised): 1.9 min on 4 vCPUs (AMD EPYC)."]}}